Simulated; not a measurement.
{"formula": "Pd12P5", "space_group": "I4/m", "property": "relaxed structure and formation energy", "method": {"name": "r²SCAN", "program": "dft", "known_error": "On compounds other than oxides and halides in our tests, it missed measured formation enthalpies by 0.06 eV per atom and volumes by 1.6% on average. Its competing phases and elements may have used any of our builds. Put on one zero, their energies agreed within 0.13 meV per atom in nine of ten, but about one magnetic run in fifty ended in another state."}, "notes": ["A learned potential took the relaxation's first steps, and DFT finished it. No distortion of lower symmetry was looked for, except any that an order of spins or orbitals brings, so the crystal may be unstable against one.", "The hull is built from a list of measured and predicted phases of these elements, in the same method. Most of those were relaxed by a learned potential and then loosely by DFT, which in a few left the potential's cell as it was.", "In our tests the cohesive energies of 22 transition metals missed by 0.4 eV per atom on average, and a compound carries its elements' errors in proportion.", "The states at the Fermi level are averaged over about 0.1 eV.", "A label such as Pd1 counts that element's sites, in the structure's order.", "The formation energy is relative to fcc Pd (ferromagnetic in r²SCAN, unlike the real metal; the moments lower that metal by about 10 meV per Pd atom) and black P (measured enthalpies usually start from red P or else from white P, which lies higher).", "Our list of phases has no other structure of this formula, so none was compared."], "structure": {"cell": {"a": 9.403, "c": 5.624}, "sites": [["Pd", "8h", 0.0421, 0.3629, 0], ["Pd", "16i", 0.1269, 0.8314, 0.2526], ["P", "2a", 0, 0, 0], ["P", "8h", 0.203, 0.5566, 0]], "relaxed_in": "r²SCAN", "before_relaxation": {"source": "a guess, made by putting other elements into another crystal's structure, and relaxing or resizing it with learned potentials", "space_group": "I4/m", "cell": {"a": 9.413, "c": 5.559}, "sites": [["Pd", "8h", 0.0501, 0.3665, 0], ["Pd", "16i", 0.122, 0.8265, 0.2523], ["P", "2a", 0, 0, 0], ["P", "8h", 0.2006, 0.5703, 0]]}}, "values": {"formation_energy_eV_per_atom": -0.443, "energy_above_hull_meV_per_atom": 65, "cohesive_energy_eV_per_atom": 4.33, "band_gap_eV": 0.0, "states_at_fermi_level_per_eV_per_atom": 0.45, "unenhanced_sommerfeld_coefficient_mJ_per_K2_per_mol_of_atoms": 1.06, "density_g_per_cm3": 9.56, "volume_Å3_per_atom": 14.63, "magnetic_order": "none", "dimensions_of_bonding": 3, "is_polar": false, "nearest_neighbours_Å": {"Pd–P": 2.37}, "neighbours": {"Pd1": "4 P (1 at 2.37, 1 at 2.43 and 2 at 2.88 Å) and 7 Pd at 2.70 to 3.06 Å [1 more P at 3.43 Å]", "Pd2": "4 P (3 at 2.37 to 2.52 and 1 at 3.03 Å) and 8 Pd at 2.78 to 3.06 Å", "P1": "8 Pd at 2.44 Å [PPd₈ cube]", "P2": "10 Pd (6 at 2.37 to 2.52 and 4 at 2.88 to 3.03 Å)"}, "lowest_mixture_of_other_formulas": [{"formula": "Pd3P", "space_group": "Pnma", "share_of_atoms": 0.894, "formation_energy_eV_per_atom": -0.509, "structure_is_from": "the Materials Project"}, {"formula": "PdP2", "space_group": "C2/c", "share_of_atoms": 0.106, "formation_energy_eV_per_atom": -0.497, "structure_is_from": "the Materials Project"}], "energy_above_that_mixture_meV_per_atom": 65}, "notes_on_the_results": {"notes": ["Through its 4 P, Pd1 shares edges with 9 Pd, and corners with 18 Pd (Pd–P–Pd 66 to 155°). Through its 4 P, Pd2 shares edges with 7 Pd, and corners with 20 Pd (Pd–P–Pd 66 to 180°).", "No lower state came from starting with parallel spins."]}, "run_times": {"relaxation_and_ground_state": ["The learned potential PET-MAD, first guess at the structure, which DFT may not use (17 atoms): 12 s on 4 vCPUs (Intel Xeon).", "r²SCAN single point, 2 runs (17 atoms): 19 s (45 k-points, spin-polarised) and 21 s (160 k-points, light settings) on 4 vCPUs (Intel Xeon).", "r²SCAN single point, 3 runs (17 atoms): from 10 s (160 k-points, spin-polarised, light settings) to 46 s (360 k-points) on 16 vCPUs (Intel Xeon), summing to 70 s.", "r²SCAN relaxation (17 atoms, 160 k-points, 7 steps): 20 s on 16 vCPUs (Intel Xeon).", "r²SCAN single point with band energies (17 atoms, 180 k-points, bands at 125 k-points): 19 s on 16 vCPUs (Intel Xeon).", "Together these used 33 vCPU-minutes."]}}